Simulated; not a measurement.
{"material": "amorphous SiO₂/largely crystalline HfO₂ with an oxide layer of 75% Ce and 25% Gd", "family": "dipole layers between amorphous silica and largely crystalline hafnia", "design": {"dopant": "Ce", "codopant": "Gd", "share": 25}, "added_cations_1e14_per_cm2": {"Ce": 5.44, "Gd": 1.81}, "method": "Learned potentials made this structure. NEP89 quenched the two films, and PET-MAD relaxed them, and then, with every mass set to 25 u, melted the middle of the stack at 5000 K, held it at 3200 K for 4.5 ps, cooled it to 1400 K in 9 ps and then to 100 K, and relaxed it. r²SCAN in VASP at 420 eV (PAW, Γ point, dipole correction) then relaxed it for up to 12 steps, towards 0.12 eV/Å. Atoms tagged 0 stayed where the potentials put them, and those tagged 2 moved as one body. A threshold shift is the vacuum step of a blank, which is the same stack with a layer of HfO₂, less this stack's. The learned potential is poor for open 4f shells, so it melted Y in place of Gd, and only the DFT relaxation tells the two apart. There Gd is trivalent, with its 4f electrons held in the core, so their levels are left out of the gap. Our DFT code has no PAW file of Eu, Gd or Yb with 4f in the core, so VASP calculated these cells. The undoped ones are our DFT code's.", "check_against_measurements": "This method missed its check: for six elements, differences between mean shifts were 0.32 V off, where 0.25 was allowed and predicting no change gives 0.44. That supports a large change's direction, and not its size. The other quantities are unchecked. No measured shift was compared for Ce. Measured with Gd alone, in other stacks: about −0.35 V from a cap of unknown dose, though +0.11 V without the gate's silicon overlayer (Caraveo-Frescas et al., Applied Physics Letters, 2012).", "limits": "There is no silicon channel, gate metal or fixed charge, and the layer was put at the interface by hand. The potentials have no explicit long-range electrostatics. PET-MAD's energies favour large dipoles more than r²SCAN's do, so it probably exaggerates differences between layers. The slab's free faces can set its gap. The melt's height is fixed by an assumed volume for each oxide, which the added thickness mostly repeats.", "note": "This is one small glass. Its step scatters from glass to glass by 0.6 to 1.2 V, depending on the layer, so only the mean of many is a prediction. A state's shares are of its weight inside VASP's PAW spheres, and another division would give other shares.", "zero_of_the_shifts": "The blank only adds HfO₂ to HfO₂, which should shift nothing, yet its vacuum step lies 0.26 ± 0.05 V from that of the stack with no layer, for an unknown cause. So the zero of these shifts is unsure by about that much, and those from the blank were mostly more negative than the measured ones.", "threshold_shift_of_all_cells_V": {"mean": -0.508, "standard_error": 0.065, "cells": 121, "mean_from_the_stack_with_no_layer": -0.233}, "r2SCAN": {"vacuum_step_hafnia_less_silica_eV": -2.171, "slab_gap_eV": 1.565, "highest_filled_state_shares": {"O": 0.92, "Si": 0.0, "Hf": 0.0, "Gd": 0.03, "Ce": 0.05}, "lowest_empty_state_shares": {"O": 0.01, "Si": 0.0, "Hf": 0.0, "Gd": 0.0, "Ce": 0.98}, "threshold_shift_V": 1.026, "largest_force_left_eV_per_angstrom": 0.203, "dopants": {"Ce": {"effective_coordination_number": 5.52, "oxygen_bond_angstrom": 2.283, "share_of_its_oxygens_on_Si": 0.55, "share_of_its_oxygens_on_Hf": 0.38}, "Gd": {"effective_coordination_number": 4.96, "oxygen_bond_angstrom": 2.271, "share_of_its_oxygens_on_Si": 0.64, "share_of_its_oxygens_on_Hf": 0.18}}, "Si_O_Si_bridges": 39, "oxygens_on_one_Si": 18, "O_O_bonds": 0}, "structure_from_the_learned_potentials": {"cell_angstrom": [10.5, 10.5, 30.0], "elements": "O O O O O O O O O Si O O Si Si O Si Si Si O O O O O O O Si O O O O O Si O O O O O O O O O O Si Si Si O Si O O O Si O O O Si Si O O Si Si Si O Si O Si Si O O Si O Si Si O Hf O O Hf Hf Hf O O Hf Hf O O O O Hf O O O O Hf Hf Hf Hf Hf O O O O Hf Hf O O O Hf O Hf O O O Hf Hf O O Hf O O Hf O Hf O O O Hf Hf O O O O O O Hf O O O O O O O O O O O Gd Ce O Gd O O O O O O Ce Ce Ce O Ce Ce O O O O O O", "tags": "01101110110101000101001000100111001000011100110111111101000100000100111121112212122111121122111111222112222212221121222222121221111122122212111111111111111111111111111", "positions_angstrom": [[2.528, 2.356, 8.034], [9.924, 4.218, 12.796], [9.201, 0.172, 10.827], [9.384, 2.866, 5.761], [4.817, 1.783, 13.561], [1.901, 3.18, 12.493], [0.719, 1.143, 15.273], [5.701, 1.542, 8.419], [4.073, 6.299, 15.6], [2.962, 7.163, 9.912], [9.777, 0.232, 6.03], [2.176, 6.325, 11.054], [1.121, 2.605, 8.808], [7.751, 0.849, 10.958], [4.651, 5.591, 5.491], [5.046, 5.304, 8.645], [5.757, 1.38, 6.806], [9.516, 9.289, 10.028], [10.267, 6.33, 7.846], [7.47, 2.278, 10.214], [6.161, 8.542, 8.148], [0.676, 4.146, 8.651], [6.631, 4.246, 14.409], [8.3, 8.687, 6.479], [2.06, 7.514, 8.632], [2.782, 2.344, 6.415], [0.435, 1.13, 12.791], [6.246, 7.569, 5.706], [6.214, 5.723, 7.613], [1.952, 9.626, 13.794], [0.382, 8.737, 10.625], [9.26, 5.379, 11.837], [2.756, 3.814, 5.727], [6.211, 10.37, 6.332], [5.876, 8.055, 10.825], [10.495, 1.789, 7.966], [9.468, 9.701, 8.485], [2.093, 6.323, 6.322], [4.251, 1.66, 6.193], [3.326, 8.592, 10.647], [1.081, 2.021, 10.285], [8.269, 8.213, 10.024], [6.706, 8.83, 6.652], [8.045, 3.649, 6.347], [2.513, 5.876, 15.281], [4.936, 2.05, 10.908], [3.29, 5.213, 6.31], [6.665, 6.76, 14.094], [7.458, 1.074, 12.529], [4.385, 6.438, 9.585], [4.414, 1.138, 12.139], [5.633, 4.051, 9.452], [6.787, 10.337, 10.093], [9.833, 6.786, 12.452], [1.117, 7.121, 7.36], [4.63, 8.663, 11.639], [1.428, 1.684, 5.766], [7.371, 4.934, 5.519], [9.78, 4.975, 8.612], [1.557, 1.788, 11.796], [6.162, 5.963, 6.008], [6.855, 2.518, 6.371], [9.676, 9.382, 6.914], [8.59, 4.231, 7.787], [10.389, 1.69, 6.334], [6.773, 8.764, 9.696], [3.717, 4.89, 7.84], [0.492, 8.458, 6.669], [6.5, 5.352, 13.171], [9.432, 5.231, 10.194], [5.93, 2.491, 9.72], [0.645, 0.05, 14.083], [3.525, 9.11, 24.509], [1.822, 3.975, 20.309], [2.359, 4.32, 14.818], [4.116, 9.15, 16.841], [1.776, 2.71, 24.079], [1.777, 7.958, 24.076], [10.302, 5.697, 17.282], [7.028, 6.669, 24.445], [3.124, 2.465, 20.003], [3.526, 5.294, 22.978], [5.277, 7.958, 24.077], [1.75, 10.095, 18.833], [10.261, 3.72, 16.77], [7.086, 0.644, 20.746], [7.021, 5.873, 20.801], [0.03, 0.045, 22.978], [10.425, 0.102, 20.812], [3.249, 7.739, 19.771], [0.024, 3.86, 24.502], [5.275, 9.425, 22.689], [1.78, 0.923, 20.348], [5.196, 1.506, 20.35], [5.046, 6.686, 20.153], [10.18, 9.287, 18.793], [7.131, 4.467, 19.175], [6.62, 9.705, 14.88], [0.027, 6.671, 24.445], [3.528, 1.42, 24.451], [1.777, 4.174, 22.687], [8.732, 2.37, 17.152], [3.831, 9.43, 18.738], [8.779, 9.429, 22.685], [1.779, 1.447, 22.497], [8.78, 6.7, 22.491], [8.776, 2.708, 24.072], [0.027, 9.112, 24.503], [8.945, 1.492, 20.358], [7.024, 3.858, 24.498], [5.273, 1.446, 22.491], [7.028, 1.419, 24.442], [8.92, 6.935, 20.406], [1.508, 6.856, 20.103], [5.276, 6.697, 22.493], [9.042, 9.084, 17.019], [5.275, 2.708, 24.072], [8.776, 4.177, 22.684], [8.782, 1.449, 22.489], [0.026, 5.294, 22.977], [1.779, 6.696, 22.494], [7.027, 0.042, 22.976], [8.858, 6.23, 15.999], [3.527, 3.861, 24.504], [0.394, 7.435, 18.414], [7.026, 5.294, 22.977], [3.527, 0.043, 22.982], [0.142, 5.416, 20.928], [8.371, 8.634, 19.53], [8.785, 5.739, 18.82], [3.348, 5.384, 20.848], [3.589, 0.059, 20.848], [1.779, 9.422, 22.685], [8.778, 7.961, 24.073], [6.576, 7.74, 16.559], [3.526, 6.669, 24.449], [0.027, 1.419, 24.448], [5.274, 4.175, 22.682], [5.575, 8.425, 19.346], [7.027, 9.11, 24.502], [0.452, 2.519, 20.296], [8.566, 3.028, 19.213], [5.58, 5.663, 18.55], [9.964, 9.424, 14.004], [7.274, 3.856, 17.204], [3.065, 4.975, 12.589], [6.485, 5.632, 16.148], [5.95, 3.252, 20.14], [8.446, 8.171, 14.988], [7.665, 5.312, 12.072], [1.501, 5.148, 18.819], [7.167, 1.095, 16.767], [5.108, 5.129, 12.456], [1.391, 6.326, 16.302], [5.021, 10.138, 12.141], [0.326, 3.161, 14.422], [1.117, 8.011, 12.5], [6.808, 1.57, 14.448], [4.26, 7.847, 12.967], [7.048, 9.646, 17.764], [4.846, 8.449, 14.958], [0.086, 8.101, 20.719], [8.758, 2.328, 15.08], [5.118, 0.489, 18.66], [2.107, 6.591, 13.84], [2.858, 0.862, 11.812], [9.26, 0.705, 18.493]]}, "structure_after_r2SCAN": {"cell_angstrom": [10.5, 10.5, 30.0], "elements": "O O O O O O O O O Si O O Si Si O Si Si Si O O O O O O O Si O O O O O Si O O O O O O O O O O Si Si Si O Si O O O Si O O O Si Si O O Si Si Si O Si O Si Si O O Si O Si Si O Hf O O Hf Hf Hf O O Hf Hf O O O O Hf O O O O Hf Hf Hf Hf Hf O O O O Hf Hf O O O Hf O Hf O O O Hf Hf O O Hf O O Hf O Hf O O O Hf Hf O O O O O O Hf O O O O O O O O O O O Gd Ce O Gd O O O O O O Ce Ce Ce O Ce Ce O O O O O O", "tags": "01101110110101000101001000100111001000011100110111111101000100000100111121112212122111121122111111222112222212221121222222121221111122122212111111111111111111111111111", "positions_angstrom": [[2.528, 2.356, 8.034], [9.958, 4.189, 12.766], [9.148, 0.134, 10.861], [9.384, 2.866, 5.761], [4.602, 1.732, 13.537], [1.893, 3.021, 12.608], [0.725, 1.121, 15.306], [5.701, 1.542, 8.419], [3.8, 6.497, 15.568], [2.94, 7.124, 9.904], [9.777, 0.232, 6.03], [2.126, 6.284, 11.027], [1.121, 2.605, 8.808], [7.698, 0.824, 10.995], [4.651, 5.591, 5.491], [5.046, 5.304, 8.645], [5.757, 1.38, 6.806], [9.482, 9.282, 10.018], [10.267, 6.33, 7.846], [7.463, 2.253, 10.233], [6.161, 8.542, 8.148], [0.676, 4.146, 8.651], [6.447, 4.256, 14.367], [8.3, 8.687, 6.479], [2.06, 7.514, 8.632], [2.782, 2.344, 6.415], [0.509, 0.899, 12.792], [6.246, 7.569, 5.706], [6.214, 5.723, 7.613], [2.159, 9.598, 14.031], [0.356, 8.722, 10.601], [9.236, 5.327, 11.819], [2.756, 3.814, 5.727], [6.211, 10.37, 6.332], [5.87, 8.016, 10.845], [10.495, 1.789, 7.966], [9.468, 9.701, 8.485], [2.093, 6.323, 6.322], [4.251, 1.66, 6.193], [3.31, 8.553, 10.633], [1.032, 2.074, 10.313], [8.245, 8.201, 10.011], [6.706, 8.83, 6.652], [8.045, 3.649, 6.347], [2.294, 5.919, 15.254], [4.954, 1.985, 10.916], [3.29, 5.213, 6.31], [6.586, 6.762, 13.951], [7.357, 1.021, 12.558], [4.375, 6.419, 9.6], [4.353, 1.056, 12.094], [5.613, 4.031, 9.448], [6.726, 10.309, 10.135], [9.764, 6.767, 12.399], [1.117, 7.121, 7.36], [4.593, 8.576, 11.638], [1.428, 1.684, 5.766], [7.371, 4.934, 5.519], [9.78, 4.975, 8.612], [1.534, 1.693, 11.794], [6.162, 5.963, 6.008], [6.855, 2.518, 6.371], [9.676, 9.382, 6.914], [8.59, 4.231, 7.787], [10.389, 1.69, 6.334], [6.742, 8.745, 9.698], [3.717, 4.89, 7.84], [0.492, 8.458, 6.669], [6.428, 5.334, 13.094], [9.416, 5.205, 10.188], [5.929, 2.478, 9.719], [0.774, -0.032, 14.174], [3.108, 9.284, 24.368], [1.402, 4.146, 20.202], [2.269, 4.33, 14.894], [3.784, 9.374, 16.785], [1.359, 2.883, 23.938], [1.359, 8.132, 23.936], [9.989, 5.864, 17.208], [6.61, 6.843, 24.305], [2.714, 2.643, 19.919], [3.108, 5.468, 22.838], [4.859, 8.131, 23.937], [1.356, 10.276, 18.719], [9.972, 3.879, 16.722], [6.665, 0.829, 20.644], [6.612, 6.049, 20.672], [-0.388, 0.218, 22.837], [10.026, 0.274, 20.705], [2.849, 7.916, 19.671], [-0.394, 4.033, 24.362], [4.857, 9.598, 22.548], [1.358, 1.102, 20.22], [4.78, 1.714, 20.227], [4.636, 6.848, 20.013], [9.789, 9.454, 18.614], [6.761, 4.656, 19.055], [6.315, 9.935, 14.967], [-0.39, 6.844, 24.304], [3.11, 1.593, 24.31], [1.359, 4.347, 22.546], [8.42, 2.585, 17.116], [3.438, 9.622, 18.695], [8.361, 9.602, 22.544], [1.361, 1.621, 22.356], [8.362, 6.873, 22.35], [8.359, 2.881, 23.931], [-0.39, 9.285, 24.362], [8.524, 1.626, 20.241], [6.606, 4.032, 24.358], [4.855, 1.619, 22.35], [6.61, 1.592, 24.301], [8.488, 7.144, 20.278], [1.109, 7.034, 19.969], [4.859, 6.87, 22.353], [8.676, 9.31, 16.861], [4.857, 2.882, 23.932], [8.358, 4.35, 22.543], [8.364, 1.622, 22.348], [-0.392, 5.467, 22.836], [1.361, 6.869, 22.353], [6.609, 0.216, 22.836], [8.555, 6.444, 15.955], [3.109, 4.035, 24.364], [0.08, 7.642, 18.232], [6.608, 5.467, 22.836], [3.109, 0.216, 22.842], [-0.249, 5.602, 20.808], [7.98, 8.818, 19.334], [8.446, 5.914, 18.738], [2.93, 5.562, 20.718], [3.174, 0.232, 20.707], [1.362, 9.596, 22.544], [8.36, 8.134, 23.933], [6.223, 7.936, 16.405], [3.108, 6.842, 24.308], [-0.391, 1.592, 24.308], [4.856, 4.348, 22.542], [5.166, 8.584, 19.23], [6.609, 9.283, 24.361], [0.05, 2.689, 20.178], [8.156, 3.198, 19.169], [5.222, 5.86, 18.418], [10.133, 9.291, 14.078], [7.004, 4.106, 17.106], [2.994, 4.889, 12.572], [6.14, 5.852, 16.02], [5.53, 3.444, 19.966], [8.208, 8.322, 14.84], [7.648, 5.179, 12.067], [1.104, 5.33, 18.714], [6.804, 1.394, 16.716], [5.054, 5.105, 12.341], [1.075, 6.365, 16.163], [4.938, 10.039, 12.239], [0.246, 3.126, 14.486], [1.039, 7.976, 12.457], [6.605, 1.721, 14.434], [4.149, 7.735, 12.934], [6.605, 9.818, 17.524], [4.292, 8.809, 14.827], [-0.337, 8.264, 20.536], [8.667, 2.317, 15.08], [4.74, 0.658, 18.573], [1.925, 6.512, 13.752], [2.83, 0.758, 11.643], [8.93, 0.912, 18.371]]}, "run_times": ["melt and quench of 2 cells with the learned potential PET-MAD, 64 runs (167 atoms): 2,707 to 6,148 s each on 4 vCPUs (AMD EPYC, Intel Xeon).", "r²SCAN relaxation in VASP, 127 runs (167 atoms): 1,610 to 22,745 s each on 16 vCPUs (AMD EPYC, Intel Xeon).", "HSE06 single point in VASP, 4 runs (167 atoms): 1,684 to 2,945 s each on 16 vCPUs (AMD EPYC, Intel Xeon).", "r²SCAN relaxation in VASP, with no result as it passed its time limit: 24,004 s on 16 vCPUs (Intel Xeon)."]}